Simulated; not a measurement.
{"material": "amorphous SiO₂/largely crystalline HfO₂ with an oxide layer of 75% Lu and 25% V", "family": "dipole layers between amorphous silica and largely crystalline hafnia", "design": {"dopant": "Lu", "codopant": "V", "share": 25}, "added_cations_1e14_per_cm2": {"Lu": 5.44, "V": 1.81}, "method": "Learned potentials made this structure. NEP89 quenched the two films, and PET-MAD relaxed them, and then, with every mass set to 25 u, melted the middle of the stack at 5000 K, held it at 3200 K for 4.5 ps, cooled it to 1400 K in 9 ps and then to 100 K, and relaxed it. r²SCAN at 500 eV (PAW, Γ point, dipole correction) then relaxed it for up to 12 steps, towards 0.12 eV/Å. Atoms tagged 0 stayed where the potentials put them, and those tagged 2 moved as one body. The undoped stacks' and crystalline oxides' values were calculated beforehand in the DFT code, with the same PAW files. A threshold shift is the vacuum step of a blank, which is the same stack with a layer of HfO₂, less this stack's.", "check_against_measurements": "This method missed its check: for six elements, differences between mean shifts were 0.32 V off, where 0.25 was allowed and predicting no change gives 0.44. That supports a large change's direction, and not its size. The other quantities are unchecked. No measured shift was compared for Lu. No measured shift was compared for V.", "limits": "There is no silicon channel, gate metal or fixed charge, and the layer was put at the interface by hand. The potentials have no explicit long-range electrostatics. PET-MAD's energies favour large dipoles more than r²SCAN's do, so it probably exaggerates differences between layers. The slab's free faces can set its gap. The melt's height is fixed by an assumed volume for each oxide, which the added thickness mostly repeats.", "note": "This is one small glass. Its step scatters from glass to glass by 0.6 to 1.2 V, depending on the layer, so only the mean of many is a prediction. A state's shares are as the DFT code divides it among the atoms, and another division would give other shares.", "zero_of_the_shifts": "The blank only adds HfO₂ to HfO₂, which should shift nothing, yet its vacuum step lies 0.26 ± 0.05 V from that of the stack with no layer, for an unknown cause. So the zero of these shifts is unsure by about that much, and those from the blank were mostly more negative than the measured ones. This layer's mean shift is negative from the blank and positive from the stack with no layer, so the calculation doesn't show which way it moves a threshold.", "threshold_shift_of_all_cells_V": {"mean": -0.107, "standard_error": 0.081, "cells": 127, "mean_from_the_stack_with_no_layer": 0.166}, "r2SCAN": {"vacuum_step_hafnia_less_silica_eV": -1.406, "slab_gap_eV": 2.938, "highest_filled_state_shares": {"Si": 0.0, "O": 0.94, "Hf": 0.05, "V": 0.0, "Lu": 0.01}, "lowest_empty_state_shares": {"Si": 0.0, "O": 0.28, "Hf": 0.03, "V": 0.66, "Lu": 0.02}, "threshold_shift_V": 0.158, "largest_force_left_eV_per_angstrom": 0.079, "dopants": {"Lu": {"effective_coordination_number": 4.94, "oxygen_bond_angstrom": 2.18, "share_of_its_oxygens_on_Si": 0.56, "share_of_its_oxygens_on_Hf": 0.59}, "V": {"effective_coordination_number": 3.97, "oxygen_bond_angstrom": 1.705, "share_of_its_oxygens_on_Si": 0.0, "share_of_its_oxygens_on_Hf": 0.62}}, "Si_O_Si_bridges": 39, "oxygens_on_one_Si": 18, "O_O_bonds": 0}, "structure_from_the_learned_potentials": {"cell_angstrom": [10.5, 10.5, 29.0], "elements": "Si O O O O O O Si O Si O O Si O Si Si O O O O O O O Si O Si Si Si O Si O O Si O Si O O O Si Si O O O O O O Si Si O O O O O O Si Si O O O O O Si Si O O O O Si O Si O Si Hf O O Hf O O Hf Hf Hf O O Hf O O Hf O O O O O O Hf Hf O O Hf O O O O O O O O Hf O O Hf O O Hf Hf O O Hf O O O O O O Hf O Hf O O O Hf O O O Hf Hf Hf Hf O O O O O Hf Hf V V O O O O Lu O Lu Lu O Lu O O O O O O O O Lu Lu", "tags": "1110101010101110100110010101011000111110100101100001110011010011010000012111122211122211212122121112111211122212212212112221211112122121212122221111111111111111111111", "positions_angstrom": [[9.187, 6.558, 15.023], [2.572, 2.938, 15.312], [0.37, 6.466, 11.612], [4.388, 4.452, 5.921], [5.477, 7.571, 12.762], [7.135, 4.186, 5.854], [1.036, 2.483, 9.493], [8.097, 5.47, 6.229], [5.037, 2.505, 13.067], [2.338, 1.19, 5.665], [6.292, 1.388, 9.651], [5.652, 2.505, 7.298], [6.054, 7.418, 9.426], [7.107, 6.184, 9.826], [4.666, 4.868, 16.653], [0.326, 8.301, 8.29], [8.532, 0.402, 10.291], [5.387, 7.601, 7.898], [7.51, 8.94, 6.832], [5.954, 0.252, 13.04], [2.926, 6.748, 12.022], [2.685, 3.723, 7.633], [7.8, 0.941, 7.422], [2.162, 2.883, 10.661], [9.202, 10.196, 5.276], [6.532, 1.789, 13.163], [0.176, 9.542, 5.608], [10.218, 7.863, 12.282], [9.549, 5.746, 5.528], [1.707, 5.605, 11.991], [9.8, 7.294, 13.741], [5.148, 8.707, 5.636], [6.307, 1.23, 8.07], [0.181, 9.492, 7.222], [2.263, 3.207, 16.879], [7.503, 2.189, 11.922], [9.484, 8.507, 9.223], [4.72, 7.167, 10.338], [7.41, 4.832, 8.945], [5.132, 10.328, 5.893], [5.339, 9.007, 15.177], [1.743, 5.409, 5.693], [5.978, 4.854, 8.134], [7.887, 3.392, 9.651], [0.517, 6.892, 7.5], [3.364, 2.327, 9.642], [4.629, 6.566, 11.886], [0.481, 6.482, 5.926], [0.49, 7.967, 5.14], [2.345, 2.781, 5.207], [3.814, 0.568, 5.347], [6.911, 8.764, 9.845], [1.638, 8.504, 9.139], [8.763, 8.486, 11.693], [2.765, 4.144, 6.063], [6.256, 7.944, 6.568], [9.955, 6.79, 16.463], [4.215, 5.902, 15.489], [8.501, 5.274, 7.804], [7.288, 2.268, 14.478], [6.557, 0.323, 5.23], [7.849, 10.387, 6.161], [7.672, 1.859, 10.366], [8.589, 9.371, 18.986], [1.267, 0.123, 5.035], [2.015, 4.496, 10.853], [5.297, 0.058, 7.518], [2.272, 2.344, 8.378], [1.971, 1.234, 7.248], [5.749, 4.013, 6.744], [7.004, 6.656, 5.949], [8.441, 9.233, 10.217], [9.906, 2.381, 23.529], [9.992, 7.793, 20.418], [6.188, 2.455, 18.431], [2.615, 5.797, 19.349], [7.007, 0.801, 20.273], [3.508, 4.13, 23.956], [2.065, 7.628, 22.434], [4.656, 5.878, 23.522], [6.05, 5.911, 19.682], [1.769, 0.614, 20.367], [6.664, 8.63, 17.598], [9.904, 5.88, 23.538], [5.906, 5.879, 21.937], [5.948, 0.628, 23.904], [0.934, 2.363, 19.753], [8.309, 3.387, 17.366], [8.756, 7.631, 23.965], [4.997, 7.764, 19.291], [8.759, 0.637, 23.964], [9.712, 1.229, 19.598], [8.757, 4.129, 23.96], [4.654, 9.375, 23.528], [10.395, 9.721, 19.94], [0.655, 9.373, 21.953], [5.313, 3.693, 15.779], [6.756, 2.357, 16.41], [3.725, 10.172, 11.204], [0.699, 4.132, 23.902], [9.34, 4.916, 15.045], [2.358, 7.533, 20.357], [7.329, 4.238, 20.291], [3.183, 9.377, 22.14], [0.602, 5.783, 18.764], [9.798, 3.79, 19.397], [3.042, 8.912, 19.005], [8.435, 2.381, 22.14], [0.699, 0.63, 23.902], [7.321, 7.63, 22.431], [8.454, 10.159, 14.095], [3.507, 7.628, 23.955], [9.906, 9.379, 23.54], [9.668, 5.992, 20.192], [8.434, 9.382, 22.153], [3.18, 5.878, 22.139], [9.706, 4.917, 17.4], [0.662, 2.379, 21.947], [3.198, 0.074, 14.331], [1.139, 9.285, 18.568], [0.654, 5.883, 21.951], [3.186, 2.377, 22.146], [5.948, 4.135, 23.903], [8.113, 2.554, 19.314], [3.508, 0.626, 23.959], [6.464, 9.265, 19.581], [3.045, 7.116, 17.89], [8.466, 6.234, 18.491], [9.779, 9.432, 16.299], [7.322, 0.631, 22.436], [4.586, 10.319, 19.468], [8.433, 5.881, 22.15], [5.947, 7.625, 23.898], [8.596, 8.176, 17.379], [7.319, 4.131, 22.431], [3.822, 0.872, 12.627], [4.654, 2.378, 23.535], [0.842, 8.966, 12.172], [5.908, 2.385, 21.952], [7.209, 7.522, 20.405], [0.698, 7.63, 23.912], [5.908, 9.374, 21.946], [2.07, 4.128, 22.43], [2.071, 0.627, 22.432], [9.151, 0.292, 15.472], [4.264, 10.245, 15.654], [7.941, 0.742, 16.645], [3.574, 9.459, 17.001], [7.77, 7.34, 15.318], [2.316, 2.2, 12.121], [2.479, 8.616, 10.929], [2.086, 2.146, 18.066], [0.458, 3.457, 14.574], [3.958, 4.203, 13.953], [1.95, 4.019, 20.331], [6.879, 8.769, 13.653], [10.242, 1.548, 15.042], [0.787, 3.91, 16.669], [5.723, 5.636, 17.609], [4.815, 5.042, 12.249], [4.39, 4.951, 19.86], [5.114, 1.076, 16.166], [1.736, 4.818, 13.41], [3.324, 4.335, 17.474], [4.992, 1.802, 19.983], [4.911, 7.599, 16.848]]}, "structure_after_r2SCAN": {"cell_angstrom": [10.5, 10.5, 29.0], "elements": "Si O O O O O O Si O Si O O Si O Si Si O O O O O O O Si O Si Si Si O Si O O Si O Si O O O Si Si O O O O O O Si Si O O O O O O Si Si O O O O O Si Si O O O O Si O Si O Si Hf O O Hf O O Hf Hf Hf O O Hf O O Hf O O O O O O Hf Hf O O Hf O O O O O O O O Hf O O Hf O O Hf Hf O O Hf O O O O O O Hf O Hf O O O Hf O O O Hf Hf Hf Hf O O O O O Hf Hf V V O O O O Lu O Lu Lu O Lu O O O O O O O O Lu Lu", "tags": "1110101010101110100110010101011000111110100101100001110011010011010000012111122211122211212122121112111211122212212212112221211112122121212122221111111111111111111111", "positions_angstrom": [[9.279, 6.808, 15.081], [2.649, 3.2, 15.417], [0.404, 6.539, 11.652], [4.388, 4.452, 5.921], [5.492, 7.816, 12.784], [7.135, 4.186, 5.854], [1.058, 2.544, 9.509], [8.097, 5.47, 6.229], [5.074, 2.69, 13.099], [2.338, 1.19, 5.665], [6.3, 1.403, 9.652], [5.652, 2.505, 7.298], [6.085, 7.468, 9.418], [7.104, 6.212, 9.814], [4.777, 5.115, 16.756], [0.326, 8.301, 8.29], [8.552, 0.452, 10.294], [5.387, 7.601, 7.898], [7.51, 8.94, 6.832], [5.987, 0.434, 13.115], [2.971, 6.889, 12.005], [2.685, 3.723, 7.633], [7.8, 0.941, 7.422], [2.208, 2.978, 10.648], [9.202, 10.196, 5.276], [6.565, 1.972, 13.205], [0.176, 9.542, 5.608], [10.296, 7.977, 12.283], [9.549, 5.746, 5.528], [1.781, 5.719, 11.978], [9.927, 7.51, 13.793], [5.148, 8.707, 5.636], [6.307, 1.23, 8.07], [0.181, 9.492, 7.222], [2.332, 3.513, 16.973], [7.51, 2.272, 11.915], [9.503, 8.523, 9.231], [4.768, 7.292, 10.366], [7.407, 4.851, 8.944], [5.132, 10.328, 5.893], [5.429, 9.223, 15.243], [1.743, 5.409, 5.693], [5.978, 4.854, 8.134], [7.893, 3.418, 9.641], [0.517, 6.892, 7.5], [3.387, 2.373, 9.625], [4.683, 6.755, 11.936], [0.481, 6.482, 5.926], [0.49, 7.967, 5.14], [2.345, 2.781, 5.207], [3.814, 0.568, 5.347], [6.955, 8.807, 9.822], [1.658, 8.52, 9.11], [8.824, 8.576, 11.706], [2.765, 4.144, 6.063], [6.256, 7.944, 6.568], [10.03, 7.06, 16.526], [4.317, 6.141, 15.59], [8.501, 5.274, 7.804], [7.326, 2.5, 14.501], [6.557, 0.323, 5.23], [7.849, 10.387, 6.161], [7.673, 1.896, 10.368], [8.698, 9.673, 19.044], [1.267, 0.123, 5.035], [2.072, 4.602, 10.837], [5.297, 0.058, 7.518], [2.272, 2.344, 8.378], [1.971, 1.234, 7.248], [5.749, 4.013, 6.744], [7.004, 6.656, 5.949], [8.476, 9.282, 10.218], [9.982, 2.706, 23.644], [10.065, 8.124, 20.546], [6.288, 2.697, 18.493], [2.688, 6.105, 19.453], [7.09, 1.109, 20.383], [3.584, 4.455, 24.071], [2.141, 7.954, 22.549], [4.732, 6.203, 23.637], [6.131, 6.228, 19.789], [1.866, 0.953, 20.48], [6.772, 8.898, 17.667], [9.98, 6.206, 23.653], [5.982, 6.204, 22.052], [6.024, 0.953, 24.019], [1.001, 2.686, 19.872], [8.402, 3.662, 17.456], [8.832, 7.957, 24.08], [5.117, 8.068, 19.368], [8.835, 0.962, 24.079], [9.778, 1.538, 19.748], [8.833, 4.454, 24.075], [4.73, 9.701, 23.643], [10.486, 10.044, 20.049], [0.731, 9.699, 22.068], [5.418, 3.934, 15.883], [6.884, 2.608, 16.466], [3.792, 10.33, 11.242], [0.775, 4.457, 24.018], [9.405, 5.171, 15.118], [2.474, 7.843, 20.464], [7.414, 4.548, 20.393], [3.259, 9.702, 22.255], [0.678, 6.1, 18.89], [9.875, 4.098, 19.476], [3.149, 9.207, 19.092], [8.511, 2.707, 22.256], [0.775, 0.956, 24.018], [7.397, 7.956, 22.546], [8.533, 10.388, 14.132], [3.583, 7.954, 24.07], [9.982, 9.705, 23.655], [9.736, 6.329, 20.306], [8.51, 9.708, 22.268], [3.256, 6.204, 22.254], [9.783, 5.209, 17.513], [0.738, 2.705, 22.062], [3.262, 0.294, 14.41], [1.234, 9.59, 18.696], [0.73, 6.208, 22.066], [3.262, 2.703, 22.261], [6.024, 4.46, 24.018], [8.194, 2.858, 19.416], [3.584, 0.952, 24.074], [6.587, 9.558, 19.644], [3.152, 7.406, 18.0], [8.561, 6.556, 18.588], [9.903, 9.706, 16.343], [7.398, 0.957, 22.551], [4.687, 10.61, 19.541], [8.509, 6.207, 22.265], [6.023, 7.95, 24.014], [8.702, 8.474, 17.442], [7.395, 4.457, 22.546], [3.869, 1.03, 12.665], [4.73, 2.704, 23.65], [0.928, 9.063, 12.102], [5.984, 2.71, 22.067], [7.315, 7.839, 20.514], [0.774, 7.956, 24.027], [5.984, 9.7, 22.061], [2.146, 4.454, 22.545], [2.147, 0.953, 22.547], [9.266, 0.538, 15.49], [4.36, 10.486, 15.708], [8.076, 1.004, 16.676], [3.684, 9.733, 17.082], [7.866, 7.6, 15.354], [2.365, 2.324, 12.116], [2.586, 8.743, 10.86], [2.088, 2.462, 18.154], [0.549, 3.734, 14.655], [4.069, 4.402, 14.052], [2.028, 4.328, 20.448], [6.947, 8.974, 13.701], [10.34, 1.817, 15.075], [0.895, 4.276, 16.739], [5.821, 5.896, 17.717], [4.903, 5.25, 12.34], [4.471, 5.277, 19.966], [5.254, 1.303, 16.196], [1.866, 4.97, 13.415], [3.436, 4.589, 17.584], [5.087, 2.088, 20.074], [5.0, 7.855, 16.918]]}, "run_times": ["melt and quench of 2 cells with the learned potential PET-MAD, 64 runs (166 atoms): 2,154 to 5,784 s each on 4 vCPUs (AMD EPYC, Intel Xeon).", "r²SCAN relaxation, 128 runs (166 atoms): 105 to 1,331 s each on 16 vCPUs (AMD EPYC, Intel Xeon).", "HSE06 single point, 4 runs (166 atoms): 448 to 877 s each on 16 vCPUs (AMD EPYC, Intel Xeon)."]}